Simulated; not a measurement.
{"formula": "ZrCo5B2", "space_group": "Immm", "property": "magnetocrystalline anisotropy and orbital moments", "method": {"name": "r²SCAN with spin–orbit coupling, in the projected form, by second variation, summed by tetrahedra, without the spins' canting", "program": "dft", "known_error": "On 20 ferromagnetic metals in our tests, given their measured structures and orders, it had the measured easy direction for 16 and the anisotropy constant within a factor of two for 10, but another order can reverse its sign. r²SCAN has no unique form for spins that can tilt. On 60 random magnets with small cells, in the DFT code but with smearing, older PAW data and coarser k-meshes, the spin–orbit part in its multicollinear form, which we trust less, differed from the projected form's by a median of 21%, and had the other sign for 6."}, "notes": ["The anisotropy field is 2K/M, the magnetic hardness is √(K/μ₀M²), and the bound on the energy product is for a coercivity as large as that field.", "The anisotropy is for 0 K, and includes the dipolar energy. We haven't tested the orbital moments against measurements.", "An element's sites are numbered as they come in the structure.", "The remaining notes are on the crystal's structure and ground state.", "r²SCAN puts the magnetic metals Cr, Fe and Co too low in energy beside many of their compounds, so one that has been made can seem unstable, most of all where that element is among its competing phases.", "r²SCAN can give a metal moments that are too large, or that the real one lacks, and can choose the wrong order."], "structure": {"cell": {"a": 3.191, "b": 6.398, "c": 8.303}, "sites": [["Zr", "2a", 0, 0, 0], ["Co", "2d", 0.5, 0, 0.5], ["Co", "8l", 0, 0.1903, 0.3457], ["B", "4j", 0.5, 0, 0.2496]], "relaxed_in": "r²SCAN", "starting_structure": "a calculated one from the Alexandria database"}, "values": {"anisotropy_constant_MJ_per_m3": 0.65, "anisotropy_energy_meV_per_magnetic_atom": 0.069, "easy_axis": "c", "hard_axis": "b", "direction_is_clear_of_the_k_point_error": true, "anisotropy_field_T": 2.0, "magnetic_hardness_parameter": 1.09, "bound_on_the_energy_product_kJ_per_m3": 139, "spin_magnetisation_T": 0.83, "orbital_moments_μB": {"spins along c": {"Zr": -0.01, "Co1": 0.07, "Co2": 0.055}, "spins along a": {"Zr": -0.012, "Co1": 0.04, "Co2": 0.05}}}, "ground_state": {"method": "r²SCAN", "program": "dft", "energy_above_hull_meV_per_atom": 157, "magnetic_order": "ferromagnetic"}, "notes_on_the_results": {"notes": ["Spin–orbit coupling is added to the collinear state by second variation. In r²SCAN the spin moments within atomic spheres are Zr −0.12, Co1 1.38, Co2 1.32, B −0.08 μB.", "The easiest direction is c. Spins along a cost 0.069 meV per magnetic atom more, and along b, the hardest, 0.155. The barrier between the first two is K = 0.65 MJ/m³, to within about 0.03 from the k-points and how they are summed.", "In meV per magnetic atom, the energy along a less that along c is made of +0.067 from spin–orbit coupling in second variation with smearing, +0.006 from removing the smearing and −0.004 from the dipolar fields between the atoms (without a sample's shape). Half the change in each element's spin–orbit energy is Zr +0.001, Co +0.062, B +0.000. That splits what two elements cause together equally between them, and would add up to the first part if second order were exact.", "Orbital moments are means over a site's atoms, projected on orthogonalised (Löwdin) atomic orbitals, in second variation, and positive where parallel to the atom's spin.", "The dipolar part is summed over the spin density of the run without spin–orbit coupling. It leaves out each atom's field on itself, taking an atom to be all the points that lie nearest to it.", "In its projected form, r²SCAN sees the spin density only along the direction that is being tested, so a tilt of the spins away from that direction has no exchange field. Symmetry lets the spins cant when they lie along some of these directions. The projected form leaves out the energy of that canting, which can exceed the whole anisotropy, and reverse its sign.", "The finest k-mesh has 5,184 points. The directions' energies are summed on it by tetrahedra, which have no smearing but converge more slowly with the k-mesh. The density, the spin and orbital moments and the elements' shares have a Gaussian smearing of 0.1 eV. The PAW data and the cutoff, of 561 eV, are the defaults of the DFT code."]}, "run_times": {"this_property": ["r²SCAN single point (8 atoms, 648 k-points, spin-polarised): 29 s on 4 vCPUs (Intel Xeon).", "NumPy and SciPy, dipolar sum over the spin density: 3 s on 4 vCPUs (Intel Xeon).", "r²SCAN single point with force-theorem magnetic anisotropy, continued from the converged state (8 atoms, 648 k-points, 5,184-point k-mesh for the non-self-consistent bands, spin-polarised): 4.0 min on 4 vCPUs (Intel Xeon).", "Together these used 18 vCPU-minutes."]}}